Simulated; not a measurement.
{"what": "Modifying a surface, as before an etch: added Br, on bare Cu(111)", "coverage": "4 Br atoms in the cell, which is 6.1 per nm², or 1/3 for each (1×1) cell of the unreconstructed face", "series": "The coverage changes, through 1, 3, 4, 6, 9 and 12 in the cell.", "method": "Plane-wave PAW DFT in our DFT code, with a smooth cutoff centred on 570 eV, a shifted 4×4 mesh, a dipole correction, and Gaussian smearing of 0.2 eV, extrapolated to zero. Slabs and gases were relaxed in r²SCAN+rVV10. RPBE and rev-vdW-DF2 are single points on the r²SCAN+rVV10 structures and lattice, and of those only rev-vdW-DF2 has dispersion. The cell keeps the untreated lattice, so a modified layer can be strained. Energies have no zero-point, thermal or spin–orbit terms, and none is a barrier. Each slab's energy had a search for lower electronic states, spin-polarised ones included. Each gas is the lowest of a few shapes, in each functional's own lowest spin, which needn't be the measured ground state.", "starting_surface": "Cu₆₀, over 65.9 Å². The slab was cut from the bulk crystal, with 5 atomic layers. The lowest 2 are held at the bulk's places.", "search": "Basin hopping with short anneals, on the learned potentials PET-MAD-XS and PET-MAD-S (1.6), which have no spin, tried 10,729 structures, with the added atoms on the surface, in its bonds and beneath it. The lowest structures with other added elements were also tried here, first on a learned potential. The surface's own atoms could move, but none was added or lost. A structure didn't count if a molecule had come off, if two like added atoms had bonded, if one lay among the held atoms, or if it stood over 6 Å above the starting top. DFT calculated 7 of them and relaxed 3, with PET-MAD-S choosing the optimiser's steps. DFT ranked them without spin, apart from the few that had a search for lower states. The lowest in this cell needn't be the real surface's form, nor one that it can reach.", "known_errors": "This kind's check against measurements passed for structures, and missed for energies and levels. In r²SCAN+rVV10, 25 bond lengths of adatoms on metals, Si and Ge were off by a mean 1.3% (0.03 Å), and the commonest site was right in all 30 layers, though for I on Ni(100) the lowest structure was a rebuilt one, and not the measured overlayer. It overbound H, O, Cl and I on metals by a mean 12% of the bond to the free atom (0.41 eV in 14 cases, against a mark of 8%), and by 28% in the four with a halogen. On those 14, rev-vdW-DF2 erred by 12% and RPBE by 5%. They take the lowest calculated coverage, which can be below the measured one. In r²SCAN+rVV10, eight changes of a work function, ionisation energy or electron affinity were off by a mean 38% (0.51 eV, against a mark of 25%), and 11 of 12 measured signs were right. The largest error was 87% (2.6 eV), for O on diamond, where the search found a rebuilt layer that the real surface needn't have. Against nine measured enthalpies of reactions among main-group gases, the bare electronic energies were off by a mean 2% (0.16 eV) in r²SCAN+rVV10, 8% in RPBE, 5% in rev-vdW-DF2 and 2% in HSE06. Against four of tungsten's fluorides, which also lack spin–orbit coupling, r²SCAN+rVV10 overbound by a mean 7% (0.9 eV). Removal energies haven't been checked against measurements, and aren't etch rates. They can jump by several eV between coverages, with how well the hole heals. Of about 1,600 whose remaining atoms another calculation also reached, a fifth were over 10% lower with the rest in its lowest known form. RPBE's removal energies can be far below the others'. In one test each on Si, TiN and HfO₂, relaxing the slabs in RPBE at its own volume raised them by 1, 5 and 19% (up to 0.65 eV), which closed under a fifth of that difference. A second search, twice as hard and from another seed, ended over 0.05 eV a cell above or below the first in 3 of 78 plain overlayers, and in 33 of 76 rebuilt layers. Those 33 differed by a median 3% of the mean reaction energy (0.04 eV), and four by over 10%. On the same structures and one k-point, VASP differed from our DFT code by a mean 0.7% in both 173 reaction energies (0.01 eV) and 100 removal energies (0.03 eV).", "lowest_structure_in_r²SCAN+rVV10": "The added atoms lie on the surface, and break none of its back bonds.", "reaction_energies_eV (negative is downhill)": [{"reaction": "1/2 Br₂(g) → Br(surface)", "mean_from_the_starting_surface": {"r²SCAN+rVV10": -2.23, "RPBE": -1.34, "rev-vdW-DF2": -1.86}, "methods_on_its_sign": "they agree", "mean_from_3_to_4_in_the_cell": {"r²SCAN+rVV10": -2.26, "RPBE": -1.33, "rev-vdW-DF2": -1.91}}, {"reaction": "Br(g) → Br(surface)", "mean_from_the_starting_surface": {"r²SCAN+rVV10": -3.39, "RPBE": -2.46, "rev-vdW-DF2": -3.1}, "methods_on_its_sign": "they agree"}, {"reaction": "HBr(g) → Br(surface) + 1/2 H₂(g)", "mean_from_the_starting_surface": {"r²SCAN+rVV10": -1.7, "RPBE": -0.87, "rev-vdW-DF2": -1.42}, "methods_on_its_sign": "they agree"}], "taking_off_an_atom": {"about": "The energy to take one atom of the surface into the gas, alone or with ligands from within 5 Å. PET-MAD-S ranked up to 12 unlike atoms that have enough within that reach, mostly with only their own and the nearest others, and DFT relaxed what the easiest of those left behind. That had no further search, so each value is an upper bound on its reaction's energy in this cell. A lone atom was taken from a modified site. Bonds and moves are net changes, since a like atom can drop into the hole. Only these products were tried.", "from_this_surface": [{"leaves_as": "Cu(g)", "its_unpaired_electrons_in_r²SCAN+rVV10": 1, "energy_eV": {"r²SCAN+rVV10": 4.68, "RPBE": 3.3, "rev-vdW-DF2": 4.02}, "methods_on_the_sign": "they agree", "bonds_cut": {"Cu–Cu": 9, "Cu–Br": 1}, "atoms_tried": 1, "largest_move_of_the_rest_Å": 0.39}, {"leaves_as": "CuBr(g)", "its_unpaired_electrons_in_r²SCAN+rVV10": 0, "energy_eV": {"r²SCAN+rVV10": 4.71, "RPBE": 2.71, "rev-vdW-DF2": 3.93}, "methods_on_the_sign": "they agree", "bonds_cut": {"Cu–Cu": 9, "Cu–Br": 2}, "its_ligands": "It had 1 of its 1 ligand already.", "atoms_tried": 1, "largest_move_of_the_rest_Å": 0.15, "with_the_rest_in_its_lowest_known_form": {"about": "Another calculation reached a lower structure of the remaining atoms, by taking Cu off the surface with added Br (3 in the cell). Getting there from this one may take several hops, which weren't calculated.", "energy_eV": {"r²SCAN+rVV10": 4.55, "RPBE": 2.58, "rev-vdW-DF2": 3.78}}}, {"leaves_as": "CuBr₂(g)", "its_unpaired_electrons_in_r²SCAN+rVV10": 1, "energy_eV": {"r²SCAN+rVV10": 5.42, "RPBE": 2.9, "rev-vdW-DF2": 4.55}, "methods_on_the_sign": "they agree", "bonds_cut": {"Cu–Br": 5, "Cu–Cu": 9}, "its_ligands": "It had 1 of its 2 ligands, and took 1 from other atoms.", "atoms_tried": 1, "largest_move_of_the_rest_Å": 0.14}], "from_the_starting_surface": [{"leaves_as": "Cu(g)", "its_unpaired_electrons_in_r²SCAN+rVV10": 1, "energy_eV": {"r²SCAN+rVV10": 5.08, "RPBE": 3.77, "rev-vdW-DF2": 4.41}, "methods_on_the_sign": "they agree", "bonds_cut": {"Cu–Cu": 9}, "atoms_tried": 1, "largest_move_of_the_rest_Å": 0.04}]}, "the_modified_layer": {"about": "All in r²SCAN+rVV10, as means over each group. For the surface's own atoms, two numbers are the values before and after the modification. Bonds are judged by distance. A back bond joins two of the starting surface's atoms, other than H and terminal groups, and counts as broken once it's 25% longer or another atom has gone into it. ICOHP (more negative for a stronger covalent bond, and not a bond energy) and the bond order ICOBI come from our DFT code's own, still provisional projection, and compare only between bonds of the same elements. Bader's charges are left out where their basins are in doubt. Löwdin's depend on the projection, and show only trends.", "added_atoms": [{"atoms": "4 Br, bonded to 3 Cu, in an hcp hollow", "height_over_those_Å": 2.02, "Bader_charge_e": -0.42, "Löwdin_charge_e": -0.42, "Br–Cu": {"length_Å": 2.49, "ICOHP_eV": -1.16, "ICOBI": 0.18}}], "lowest_and_highest_added_atom_over_the_starting_top_Å": [2.01, 2.01], "mean_distance_to_the_nearest_like_added_atom_Å": {"Br": 4.36}, "the_surface's_atoms": [{"atoms": "12 Cu, bonded to 1 Br of the added atoms", "rise_Å": 0.0, "Bader_charge_e": [-0.03, 0.12], "change_of_Löwdin_charge_e": 0.14, "back_bonds_an_atom": {"before": 9.0, "kept": 9.0}, "kept_back_bonds": {"to": "Cu", "length_Å": [2.513, 2.511], "ICOHP_eV": [-0.86, -0.82], "ICOBI": [0.123, 0.114]}}], "broken_back_bonds_in_the_cell": 0}, "levels_eV": {"work_function_before_and_after": {"r²SCAN+rVV10": [4.95, 5.12], "RPBE": [4.66, 4.86], "rev-vdW-DF2": [5.06, 5.17]}, "its_change": {"r²SCAN+rVV10": 0.17, "RPBE": 0.19, "rev-vdW-DF2": 0.11}}, "other_structures": {"others_that_r²SCAN+rVV10_relaxed_to_within_0.01_to_0.2_eV_a_cell": 2, "some_with_other_sites_or_bonds (which needn't be the next lowest)": [{"r²SCAN+rVV10_energy_above_this_one_eV_a_cell": 0.01, "added_atoms": "4 Br bonded to 3 Cu, in an fcc hollow. Broken bonds of the surface's own: 0."}, {"r²SCAN+rVV10_energy_above_this_one_eV_a_cell": 0.12, "added_atoms": "4 Br bonded to 3 Cu. Broken bonds of the surface's own: 12. New ones: 12."}]}, "structure": {"about": "Relaxed in r²SCAN+rVV10, in Cartesian Å, and without its 36 deepest atoms.", "cell": [[8.721, 0.0, 0.0], [-4.36, 7.553, 0.0], [0.0, 0.0, 28.0]], "added": ["Br 0.72 3.77 12.21", "Br -1.46 7.54 12.21", "Br 5.08 3.77 12.21", "Br 2.90 7.55 12.21"], "others": ["Cu -2.91 5.04 10.19", "Cu 1.45 5.04 10.19", "Cu 3.64 1.26 10.19", "Cu -0.73 1.26 10.19", "Cu 1.46 2.51 10.19", "Cu -0.74 3.77 10.19", "Cu 1.44 7.55 10.19", "Cu -2.92 7.55 10.19", "Cu 3.64 6.28 10.19", "Cu -0.72 6.28 10.19", "Cu 5.82 2.51 10.19", "Cu 3.62 3.77 10.19", "Cu 5.08 6.29 8.17", "Cu 0.72 1.25 8.17", "Cu -1.46 5.03 8.17", "Cu 0.72 6.29 8.17", "Cu 5.08 1.25 8.17", "Cu 2.90 2.51 8.17", "Cu 2.90 5.03 8.17", "Cu 7.26 2.51 8.17", "Cu -1.46 7.55 8.14", "Cu 0.72 3.77 8.14", "Cu 2.90 7.55 8.14", "Cu 5.08 3.77 8.14"]}, "run_times": ["r²SCAN+rVV10 relaxation of the starting surface in our DFT code, with other functionals' single points (60 atoms): 831 s on 16 vCPUs (AMD EPYC).", "r²SCAN+rVV10 relaxations of a gas in our DFT code, with other functionals' single points, 7 runs (1 to 3 atoms): 29 to 1,428 s each on 8 vCPUs (AMD EPYC, Intel Xeon).", "relaxations with the treatment undone, on the learned potential PET-MAD-S (1.6): 23 s on 32 vCPUs (AMD EPYC).", "r²SCAN+rVV10 relaxations of the surfaces that products leave behind, in our DFT code, with other functionals' single points, 2 runs (59 to 61 atoms): 465 to 1,819 s each on 32 vCPUs (AMD EPYC).", "basin hopping on the learned potentials PET-MAD-XS and PET-MAD-S (1.6), 2 runs (64 atoms): 649 to 748 s each on 16 vCPUs (AMD EPYC).", "r²SCAN+rVV10 relaxations of a coverage's candidates in our DFT code, with other functionals' single points (64 atoms): 2,464 s on 32 vCPUs (Intel Xeon).", "relaxations with a learned potential, and not DFT (64 atoms): 1 s on one shared H100."]}